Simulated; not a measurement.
{"material": "amorphous Si₅₁Mg₄₉ oxide", "family": "silicate glasses and oxynitrides", "design": {"base": "Si", "second": "Mg", "second_percent": 49, "third": null, "third_percent": 0, "fourth": null, "fourth_percent": 0, "nitrogen": 0}, "nominal_atomic_percent": {"Mg": 19.52, "O": 60.16, "Si": 20.32}, "method": "One cell of this glass, which learned potentials quenched from the melt and DFT then relaxed. One cell's values scatter about the glass's. Springs kept the hot anions from pairing. So fast a quench leaves more disorder than a real glass has, and the composition may really crystallise or unmix. VASP then calculated the cells in r²SCAN+rVV10 at one k-point, without spin. A learned potential proposes how the ions follow a strain or a field, and directions in which it slides are pinned. That can leave one cell's modulus a fifth too high. The moduli are Voigt's averages, an upper bound. Neighbours are counted within 1.32 times the cation's usual distance to its three nearest anions, and their means are over the cations. The mean bond length averages each kind of bond's median. The formation energy is from the elements' crystals and molecules, with no correction. The electrons' responses are plain r²SCAN's. The spectrum is of independent electrons on a finer mesh, with the empty bands raised by HSE06's shift. Tauc's line is fitted where α is 30,000 to 200,000 per cm, and no gap is given where it ends well below the cells' lowest transitions. The index is at 633 nm, from ε∞ in a finite field, with that spectrum's dispersion.", "check_against_measurements": {"summary": "Against measurements on dense films and bulk glasses of oxides and oxynitrides, this method's mean error, and its root-mean-square error in a change, were: density 1% low and 5% (45 cases); Young's modulus 18% low and 21% (29 cases); index 1% high and 3% (34 cases); dielectric constant κ 3% low and 37% (76 cases); Tauc gap 13% low and 23% (31 cases, and 1 with no value). Over amorphous materials of all sorts, they were 1% high and 2% for 50 bond lengths, and 1% high and 13% for 53 coordination numbers. No formation energy or thermal conductivity was compared.", "properties": {"density": {"bar": "met", "least_change_taken_as_resolved": "12%"}, "Young's modulus": {"bar": "missed, with an error in a change of 21% (23% among films), against a bar of 11% and 64% for predicting no change", "least_change_taken_as_resolved": "26%"}, "refractive index": {"bar": "missed, with an error in a change of 4.1% among films, against a bar of 3.5% and 19% for predicting no change", "least_change_taken_as_resolved": "7%"}, "dielectric constant κ": {"bar": "missed, with an error in a change of 37% (45% among films), against a bar of 15% and 90% for predicting no change", "least_change_taken_as_resolved": "57%"}, "Tauc gap": {"bar": "missed, with an error in a change of 23%, against a bar of 9% and 39% for predicting no change", "least_change_taken_as_resolved": "26%"}, "mean bond length": {"bar": "missed, with an error in a change of 2.7% among films, against a bar of 2% and 22% for predicting no change", "least_change_taken_as_resolved": "4%"}, "mean coordination number": {"bar": "missed, with an error in a change of 13% (15% among films), against a bar of 10% and 69% for predicting no change", "least_change_taken_as_resolved": "17%"}}}, "atoms_in_the_cell": {"Mg": 19, "O": 59, "Si": 20}, "density_g_per_cm3": 2.861, "youngs_modulus_gpa": 93.366, "mean_coordination": 4.487, "mean_bond_length_angstrom": 1.852, "formation_energy_ev_per_atom": -2.998, "static_dielectric_constant": 7.874, "refractive_index": 1.607, "tauc_gap_ev": 5.77, "bulk_modulus_gpa": 61.585, "shear_modulus_gpa": 37.426, "electronic_dielectric_constant": 2.546, "hse06_gap_between_levels_at_gamma_ev": 5.516, "failures": [], "structure_from_the_learned_potential": {"cubic_cell_side_angstrom": 10.501, "positions_angstrom": {"Mg": [[6.1, 2.495, 4.822], [9.077, 2.951, 2.63], [9.169, 5.888, 0.071], [9.292, 6.058, 7.126], [1.83, 3.214, 8.203], [4.181, 1.303, 10.346], [3.514, 8.107, 9.385], [1.737, 9.688, 0.849], [0.712, 0.439, 8.865], [3.313, 3.96, 5.603], [4.15, 0.333, 4.73], [4.19, 6.257, 1.347], [1.507, 9.718, 3.612], [1.699, 8.625, 6.507], [6.554, 1.163, 1.682], [7.37, 7.674, 2.248], [1.259, 3.399, 3.872], [1.767, 5.454, 0.044], [6.457, 6.476, 8.771]], "O": [[8.041, 2.705, 4.387], [7.346, 5.973, 6.907], [2.655, 4.771, 7.375], [3.417, 2.208, 8.646], [8.222, 9.117, 1.0], [3.603, 8.907, 5.035], [8.664, 9.003, 3.363], [9.56, 4.859, 8.787], [2.009, 5.176, 4.622], [5.392, 2.056, 2.983], [1.657, 0.967, 0.048], [4.56, 1.717, 6.128], [6.447, 4.665, 9.906], [5.19, 10.375, 0.993], [8.49, 0.964, 2.091], [6.154, 9.529, 6.858], [3.28, 2.4, 1.27], [6.244, 6.376, 1.303], [2.447, 5.364, 1.834], [2.157, 0.711, 4.61], [5.635, 6.999, 5.1], [5.001, 4.322, 1.752], [5.363, 8.561, 2.965], [8.361, 9.106, 5.826], [7.366, 9.942, 9.169], [5.419, 8.219, 9.013], [9.265, 6.828, 4.704], [0.082, 2.249, 8.435], [1.775, 2.726, 6.17], [9.854, 9.281, 9.455], [3.604, 6.855, 3.383], [0.827, 6.911, 3.091], [1.469, 3.608, 10.239], [4.92, 0.349, 8.601], [0.218, 9.828, 2.04], [4.998, 5.897, 7.501], [10.072, 4.52, 3.498], [1.347, 0.098, 7.044], [7.888, 1.086, 6.437], [7.796, 4.023, 1.53], [9.023, 3.438, 6.742], [0.151, 7.543, 7.616], [3.279, 3.248, 3.726], [5.455, 4.364, 5.428], [3.416, 6.068, 9.616], [3.747, 8.128, 0.821], [0.41, 8.89, 4.974], [8.094, 7.311, 9.589], [8.96, 6.489, 2.038], [3.021, 9.901, 2.41], [5.896, 2.805, 8.024], [8.176, 2.693, 9.256], [1.735, 8.978, 9.462], [6.269, 0.195, 4.589], [5.96, 2.193, 0.1], [0.67, 2.536, 2.114], [0.401, 6.833, 10.236], [2.941, 7.495, 7.533], [10.246, 1.507, 5.24]], "Si": [[5.94, 5.726, 6.133], [4.367, 9.265, 1.789], [5.957, 9.596, 8.435], [6.469, 4.776, 1.12], [8.832, 2.199, 5.679], [1.631, 2.423, 0.828], [7.17, 10.239, 5.821], [3.42, 6.018, 7.956], [9.379, 3.299, 8.356], [6.626, 3.051, 9.443], [8.329, 8.878, 9.88], [9.889, 6.092, 3.302], [4.538, 7.856, 4.28], [1.283, 1.224, 5.861], [2.186, 6.017, 3.294], [4.647, 1.789, 7.723], [9.386, 8.481, 4.771], [4.212, 3.03, 2.475], [9.135, 10.002, 2.118], [0.441, 8.009, 9.129]]}}, "structure_relaxed_by_dft": {"cubic_cell_side_angstrom": 10.453, "positions_angstrom": {"Mg": [[6.069, 2.475, 4.799], [9.047, 2.946, 2.609], [9.139, 5.85, 0.081], [9.282, 6.012, 7.073], [1.79, 3.194, 8.164], [4.133, 1.284, 10.299], [3.509, 8.084, 9.336], [1.76, 9.595, 0.851], [0.747, 0.407, 8.834], [3.306, 3.933, 5.594], [4.102, 0.357, 4.641], [4.155, 6.233, 1.303], [1.495, 9.681, 3.586], [1.744, 8.586, 6.451], [6.522, 1.157, 1.672], [7.321, 7.662, 2.246], [1.253, 3.382, 3.898], [1.757, 5.414, 0.041], [6.455, 6.444, 8.736]], "O": [[7.998, 2.7, 4.348], [7.342, 5.942, 6.881], [2.658, 4.728, 7.365], [3.365, 2.183, 8.6], [8.179, 9.09, 0.994], [3.577, 8.87, 5.018], [8.622, 8.983, 3.364], [9.545, 4.825, 8.749], [2.002, 5.176, 4.64], [5.348, 2.033, 2.971], [1.683, 0.936, 0.066], [4.514, 1.709, 6.077], [6.41, 4.655, 9.852], [5.188, 10.311, 0.957], [8.458, 0.98, 2.075], [6.082, 9.462, 6.813], [3.264, 2.412, 1.258], [6.205, 6.378, 1.282], [2.431, 5.327, 1.832], [2.127, 0.73, 4.569], [5.633, 6.969, 5.081], [4.988, 4.322, 1.764], [5.354, 8.516, 2.944], [8.321, 9.078, 5.833], [7.347, 9.909, 9.095], [5.413, 8.17, 9.005], [9.229, 6.803, 4.706], [0.074, 2.198, 8.398], [1.712, 2.736, 6.117], [9.824, 9.241, 9.402], [3.602, 6.826, 3.362], [0.833, 6.902, 3.081], [1.426, 3.578, 10.196], [4.88, 0.34, 8.561], [0.229, 9.774, 2.018], [4.999, 5.857, 7.476], [10.042, 4.506, 3.487], [1.378, 0.091, 7.013], [7.775, 1.102, 6.404], [7.789, 4.035, 1.5], [8.98, 3.416, 6.711], [0.162, 7.491, 7.558], [3.256, 3.254, 3.721], [5.445, 4.336, 5.395], [3.424, 6.034, 9.601], [3.662, 8.118, 0.829], [0.417, 8.869, 4.961], [8.076, 7.273, 9.543], [8.913, 6.484, 2.037], [3.045, 9.903, 2.436], [5.843, 2.8, 7.978], [8.124, 2.67, 9.218], [1.743, 8.944, 9.391], [6.216, 0.167, 4.535], [5.903, 2.195, 0.109], [0.66, 2.513, 2.127], [0.416, 6.805, 10.193], [2.95, 7.45, 7.504], [10.156, 1.44, 5.235]], "Si": [[5.939, 5.693, 6.108], [4.358, 9.231, 1.784], [5.927, 9.546, 8.396], [6.445, 4.776, 1.111], [8.765, 2.182, 5.651], [1.618, 2.399, 0.837], [7.102, 10.181, 5.786], [3.427, 5.976, 7.939], [9.335, 3.265, 8.325], [6.576, 3.04, 9.397], [8.299, 8.844, 9.827], [9.846, 6.08, 3.295], [4.53, 7.823, 4.268], [1.257, 1.211, 5.833], [2.183, 5.992, 3.292], [4.601, 1.774, 7.675], [9.344, 8.459, 4.773], [4.187, 3.032, 2.467], [9.099, 9.965, 2.108], [0.452, 7.966, 9.069]]}}, "run_times": ["melt and quench on the learned potential PET-MAD-S 1.6 (with VASP's single points, to correct its pressure), 5 runs (98 atoms): 5,030 to 7,234 s each on 4 vCPUs (AMD EPYC).", "r²SCAN+rVV10 relaxation in VASP, 6 runs (98 to 100 atoms): 209 to 387 s each on 16 vCPUs (AMD EPYC, Intel Xeon).", "r²SCAN response to a field in VASP, 4 runs (98 to 100 atoms): 460 to 897 s each on 16 vCPUs (AMD EPYC).", "r²SCAN response to a field in VASP (again, by damped steps, as the Born charges had missed their sum rule) (98 atoms): 1,022 s on 16 vCPUs (AMD EPYC).", "r²SCAN+rVV10 force constants in VASP, 4 runs (98 to 100 atoms): 351 to 596 s each on 16 vCPUs (AMD EPYC).", "r²SCAN+rVV10 elastic constants in VASP, 6 runs (98 to 100 atoms): 483 to 2,092 s each on 16 vCPUs (AMD EPYC, Intel Xeon).", "HSE06 levels in VASP, 4 runs (98 to 100 atoms): 81 to 159 s each on 16 vCPUs (AMD EPYC, Intel Xeon).", "r²SCAN optical spectrum in VASP, 4 runs (98 to 100 atoms): 279 to 637 s each on 16 vCPUs (AMD EPYC, Intel Xeon).", "melt and quench on the learned potential PET-MAD-S 1.6 (100 atoms): 4,857 s on 4 vCPUs (AMD EPYC)."]}